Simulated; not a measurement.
{"formula": "Sc2TeSe2", "space_group": "Immm", "property": "point defect", "of": {"defect": "N on Se's site"}, "method": {"name": "HSE06 supercell at one k-point, with the atoms held where r²SCAN+rVV10 left them after a search in PBEsol, and corrected for its size", "program": "VASP 6.6.1, with our DFT code for the band gap and the permittivities, and pydefect 0.10.1 for the correction"}, "notes": ["Charges from +1 to −1 were calculated, in a supercell of 50 atoms whose images lie 11.4 Å apart. There, at one mean-value k-point, away from Γ, VASP relaxed ten defect structures with PBEsol, and then, with r²SCAN+rVV10, the best at each charge that the defect held. A relaxation stops, often at its first step in the second functional, once it is predicted to gain under 4 meV more in the first or 8 meV in the second, and that gain is counted. One that runs out of steps may have up to 50 meV left. The size correction (after Kumagai and Oba) uses a static permittivity of 17 to 25 by axis.", "Only the nearest neighbours are listed, so longer bonds may be left out.", "A shallow level's depth isn't the hybrid's own, since the model takes its mass and permittivity from the study in r²SCAN.", "The remaining notes are on the crystal's structure and ground state.", "Without spin–orbit coupling, a narrow gap in r²SCAN+rVV10 of a compound of Sb, Te, Hg or Tl can be too wide as well as too narrow.", "With spin–orbit coupling a gap in r²SCAN+rVV10 is usually too narrow, so it needn't be nearer the real one than the gap without."], "caution": "Some of these results are doubtful; see the notes after them.", "values": {"host_band_gap_eV": 1.34, "stable_charges": [0, -1], "transition_levels": [{"charges": "0/-1", "above_valence_band_eV": 0.0, "below_conduction_band_eV": 1.34, "kind": "shallow acceptor"}]}, "structure": {"cell": {"a": 3.96, "b": 5.354, "c": 12.522}, "sites": [["Sc", "4i", 0, 0, 0.1687], ["Te", "2b", 0, 0.5, 0.5], ["Se", "4j", 0.5, 0, 0.3142]], "relaxed_in": "r²SCAN+rVV10", "starting_structure": "a calculated one, made by putting other elements into a structure from the Materials Project or the Crystallography Open Database and relaxing it with the learned potential PET-OMat"}, "ground_state": {"method": "r²SCAN+rVV10", "program": "our DFT code", "energy_above_hull_meV_per_atom": 33, "magnetic_order": "none"}, "notes_on_the_results": {"notes": ["VASP then ran HSE06 on two of the defect's structures and on the perfect cell, with the atoms held. Those are the states that were stable in r²SCAN or might become so, and the hybrid hasn't tested any other charge. The valence-band top is the perfect cell's highest level, moved by r²SCAN's step from its k-point to the true top, and the gap of 1.3 eV is HSE06's by our DFT code. These values leave out spin–orbit coupling, which narrows the ground state's gap by 0.15 eV.", "As the Fermi level rises through the gap, the defect's charge goes from 0 to −1. (0/−1) is shallow: no deeper state of its hole was found, and a hydrogen-like model with a calculated band mass of 0.27 free-electron masses binds it by under 0.01 eV. No positive state was found to be stable in the gap.", "Counting from the valence-band top, the study from r²SCAN+rVV10's energies, in the same gap, has (0/−1) shallow, under 0.01 eV from the valence-band top by a hydrogen-like model.", "At a charge of −1, it has 4 Sc at 2.11 to 2.17 Å, where Se had 4 Sc at 2.69 Å, and lies 0.5 Å off the site, and 2 Sc atoms have moved 0.7 Å towards the defect's site.", "In HSE06 some of the charge is in a band at a charge of 0, so that state is left out.", "These further numbers aren't settled. A state at a charge of 0 isn't counted, since some of the charge is in a band. If it is counted, then by HSE06's own states, at 0 and −1, (0/−1) lies 0.24 eV inside the valence band. The energy of so spread a hole depends on the cell. At its one k-point, the perfect crystal's highest filled level lies 0.45 eV below the valence-band top, and the hole gains up to 0.10 eV by exchange with itself."], "on_the_method": {"known_error": "Only two deep acceptors' levels were checked, which were 0.06 and 0.13 eV deeper than measured."}}, "run_times": {"this_property": ["Our DFT code, r²SCAN single point, 2 runs (5 atoms): 7 s (72 k-points) and 12 s (320 k-points) on 4 vCPUs (AMD EPYC).", "Our DFT code, r²SCAN single point with band energies, 2 runs (5 atoms, 72 k-points): 8 s (bands at 28 k-points) and 10 s (bands at 78 k-points) on 4 vCPUs (AMD EPYC).", "Our DFT code, HSE06 single point with band energies (5 atoms, 135 k-points, bands at 6 k-points): 76 s on 16 vCPUs (AMD EPYC).", "Our DFT code, r²SCAN single point with band energies (5 atoms, 144 k-points, bands at 4 k-points): 7 s on 4 vCPUs (AMD EPYC).", "Our DFT code, r²SCAN DFPT Γ-point phonons, permittivity and Born charges with their ground state (5 atoms, 135 k-points, further k-points of its own for the field's response): 27 s on 16 vCPUs (AMD EPYC).", "pydefect, finite-size charge corrections, 10 runs: 2 to 4 s each on 4 vCPUs (AMD EPYC), summing to 27 s.", "Its runs, timed or not, include those on the perfect crystal, and the semilocal search for the defect's structures."]}}